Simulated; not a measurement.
{"formula": "BiMgIrO6", "space_group": "P-31c", "property": "electric field gradients and quadrupole couplings", "method": {"name": "r²SCAN", "program": "dft", "known_error": "These runs use the DFT code's usual PAW data, as the ground state did."}, "notes": ["Spin–orbit coupling is left out, which can move the gradients at and beside Bi and Ir. In our tests it moved some heavy elements' by next to nothing, and Bi's in Bi₂Se₃ by over half.", "The gradients are those of the magnetic state, whose order, uneven filling of the orbitals or slight distortion can give a site a gradient or an asymmetry that the structure's symmetry forbids. Where it makes a site's atoms differ, the largest is given. An NQR line leaves out the hyperfine field of that order, which would split it.", "The gradient at Ir depends on how its open d shell is filled, which spin–orbit coupling, left out here, can change. In our tests on four salts of Fe with nearly degenerate d orbitals, the splittings were mostly 1.6 to 3 times too large.", "The remaining notes are on the crystal's structure and ground state.", "The ground state's two gaps alone don't show whether spin–orbit coupling has inverted the bands.", "With spin–orbit coupling a gap in r²SCAN is usually too narrow, unless the bands are inverted, so it needn't be nearer the real one than the gap without.", "The magnetic orders were compared without spin–orbit coupling, which is strong on Ir, and can change which is lowest.", "r²SCAN can choose the wrong magnetic order, or give one to a crystal that really has none."], "caution": "The crystal's structure or ground state is in some doubt; see the notes after the results.", "values": {"sites": {"Bi": {"Vzz_1e21_V_per_m2": 20.6, "asymmetry": 0.0, "Vzz_axis": "along c", "isotope": "209Bi", "quadrupole_coupling_size_MHz": 210, "highest_NQR_line_MHz": 35.0}, "Mg": {"Vzz_1e21_V_per_m2": 0.43, "asymmetry": 0.0, "isotope": "25Mg", "quadrupole_coupling_size_MHz": 2.07, "highest_NQR_line_MHz": 0.62}, "Ir": {"Vzz_1e21_V_per_m2": 5.07, "asymmetry": 0.0, "isotope": "191Ir", "quadrupole_coupling_size_MHz": 100, "highest_NQR_line_MHz": 50.0}, "O": {"Vzz_1e21_V_per_m2": -10.1, "asymmetry": 0.41, "isotope": "17O", "quadrupole_coupling_size_MHz": 6.23, "highest_NQR_line_MHz": 1.81}}}, "structure": {"cell": {"a": 5.364, "c": 8.656}, "sites": [["Bi", "2c", "1/3", "2/3", 0.25], ["Mg", "2b", 0, 0, 0], ["Ir", "2d", "2/3", "1/3", 0.25], ["O", "12i", 0.0348, 0.3609, 0.6282]], "relaxed_in": "r²SCAN", "starting_structure": "a calculated one from the Alexandria database"}, "ground_state": {"method": "r²SCAN", "program": "dft", "energy_above_hull_meV_per_atom": 67, "magnetic_order": "antiferromagnetic"}, "notes_on_the_results": {"notes": ["The gradients are for atoms at rest. Vzz is the tensor's principal value of largest size. A coupling is the size of eQVzz/h, for the isotope's tabulated quadrupole moment Q (Stone, IAEA, INDC(NDS)-0833, 2021, and for Bi arXiv:2503.19488).", "By Löwdin's projections in the DFT code, Bi's p orbital along the axis of Vzz holds 0.51 electrons, and the two across it 0.55 each on average. These counts move charge from anions to cations, so they compare only between sites with like neighbours, and to about 0.03 electron. In our tests an imbalance of under 0.2 electron followed the gradient poorly.", "The gradient at Ir is less sure than the known error says.", "The remaining notes are on the crystal's structure and ground state.", "Without a U, the gap in r²SCAN of a compound with moments on an open d shell can be several times too narrow."]}, "run_times": {"this_property": ["r²SCAN single point with electric field gradients (18 atoms, 245 k-points, spin-polarised): 76 s on 4 vCPUs (Intel Xeon).", "r²SCAN single point (18 atoms, 245 k-points, spin-polarised): 25 s on 16 vCPUs (AMD EPYC).", "Together these used 12 vCPU-minutes."]}}